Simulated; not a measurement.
{"formula": "C16H14O6", "space_group": "Pba2", "property": "electric field gradients and quadrupole couplings", "method": {"name": "r²SCAN+rVV10", "program": "dft", "known_error": "In our tests on 74 crystals, 83 quadrupole couplings of various elements lay typically 10% from the measured ones, and within 25% four times in five, though small ones can be far off."}, "notes": ["The gradients are for atoms at rest. Vzz is the tensor's principal value of largest size. A coupling is the size of eQVzz/h, for the isotope's tabulated quadrupole moment Q (Stone, IAEA, INDC(NDS)-0833, 2021). A site's number counts its element's sites in the structure's order.", "Our tests had no ²H. Where water or a CH₃, NH₃ or NH₄ group turns, a measured coupling is an average, and can be far smaller.", "The remaining notes are on the crystal's structure and ground state.", "In a crystal of molecules, the gap in r²SCAN+rVV10 was typically 35 to 45% narrower than by G₀W₀ in our tests."], "structure": {"cell": {"a": 12.258, "b": 13.88, "c": 3.723}, "sites": [["C", "4c", 0.06, 0.0039, 0], ["C", "4c", 0.0892, 0.3515, 0.1319], ["C", "4c", 0.1101, 0.0852, 0.8599], ["C", "4c", 0.1259, 0.9269, 0.114], ["C", "4c", 0.2108, 0.5131, 0.9265], ["C", "4c", 0.2229, 0.0908, 0.8218], ["C", "4c", 0.2356, 0.6769, 0.656], ["C", "4c", 0.2412, 0.9323, 0.0722], ["H", "4c", 0.0496, 0.4097, 0.2813], ["H", "4c", 0.0603, 0.2824, 0.2317], ["H", "4c", 0.06, 0.1442, 0.765], ["H", "4c", 0.0689, 0.3579, 0.8475], ["H", "4c", 0.1251, 0.7982, 0.3535], ["H", "4c", 0.1233, 0.5187, 0.8912], ["H", "4c", 0.2014, 0.2309, 0.5944], ["O", "4c", 0.0776, 0.8505, 0.2577], ["O", "4c", 0.1398, 0.6939, 0.5776], ["O", "4c", 0.2044, 0.3527, 0.1855]], "relaxed_in": "r²SCAN+rVV10", "starting_structure": "a measured one from the Crystallography Open Database"}, "values": {"sites": {"C1": {"Vzz_1e21_V_per_m2": 1.53, "asymmetry": 0.8}, "C2": {"Vzz_1e21_V_per_m2": 4.62, "asymmetry": 0.12}, "C3": {"Vzz_1e21_V_per_m2": 3.32, "asymmetry": 0.04}, "C4": {"Vzz_1e21_V_per_m2": -3.16, "asymmetry": 0.12}, "C5": {"Vzz_1e21_V_per_m2": 2.0, "asymmetry": 0.14}, "C6": {"Vzz_1e21_V_per_m2": 1.84, "asymmetry": 0.36}, "C7": {"Vzz_1e21_V_per_m2": 5.03, "asymmetry": 0.29}, "C8": {"Vzz_1e21_V_per_m2": -2.87, "asymmetry": 0.6}, "H1": {"Vzz_1e21_V_per_m2": 2.7, "asymmetry": 0.07, "isotope": "2H", "quadrupole_coupling_size_MHz": 0.186, "highest_NQR_line_MHz": 0.143}, "H2": {"Vzz_1e21_V_per_m2": 2.73, "asymmetry": 0.09, "isotope": "2H", "quadrupole_coupling_size_MHz": 0.189, "highest_NQR_line_MHz": 0.146}, "H3": {"Vzz_1e21_V_per_m2": 2.84, "asymmetry": 0.08, "isotope": "2H", "quadrupole_coupling_size_MHz": 0.197, "highest_NQR_line_MHz": 0.152}, "H4": {"Vzz_1e21_V_per_m2": 2.72, "asymmetry": 0.07, "isotope": "2H", "quadrupole_coupling_size_MHz": 0.188, "highest_NQR_line_MHz": 0.144}, "H5": {"Vzz_1e21_V_per_m2": 2.89, "asymmetry": 0.09, "isotope": "2H", "quadrupole_coupling_size_MHz": 0.199, "highest_NQR_line_MHz": 0.154}, "H6": {"Vzz_1e21_V_per_m2": 2.94, "asymmetry": 0.07, "isotope": "2H", "quadrupole_coupling_size_MHz": 0.203, "highest_NQR_line_MHz": 0.156}, "H7": {"Vzz_1e21_V_per_m2": 2.56, "asymmetry": 0.05, "isotope": "2H", "quadrupole_coupling_size_MHz": 0.177, "highest_NQR_line_MHz": 0.135}, "O1": {"Vzz_1e21_V_per_m2": 14.6, "asymmetry": 0.36, "Vzz_axis": "at 42° to the line to its nearest atom, an H", "isotope": "17O", "quadrupole_coupling_size_MHz": 9.05, "highest_NQR_line_MHz": 2.65}, "O2": {"Vzz_1e21_V_per_m2": -14.9, "asymmetry": 0.07, "Vzz_axis": "at 87° to its shortest bond (to C)", "isotope": "17O", "quadrupole_coupling_size_MHz": 9.24, "highest_NQR_line_MHz": 2.77}, "O3": {"Vzz_1e21_V_per_m2": 17.4, "asymmetry": 0.73, "Vzz_axis": "at 31° to its shortest bond (to C)", "isotope": "17O", "quadrupole_coupling_size_MHz": 10.7, "highest_NQR_line_MHz": 2.97}}}, "ground_state": {"method": "r²SCAN+rVV10", "program": "dft", "energy_above_hull_meV_per_atom": 246, "magnetic_order": "none"}, "notes_on_the_results": {"notes": ["By Löwdin's projections, O1's p orbital along the axis of Vzz holds 1.34 electrons, and the two across it 1.75 each on average; O2's p orbital along the axis of Vzz holds 1.82 electrons, and the two across it 1.46 each on average; O3's p orbital along the axis of Vzz holds 1.26 electrons, and the two across it 1.73 each on average. These counts move charge from anions to cations, so they compare only between sites with like neighbours, and to about 0.03 electron. In our tests such counts followed large changes of a gradient, but not always those of about 10%.", "The remaining notes are on the crystal's structure and ground state.", "Its volume ends 6% smaller than in the measured structure from which it began. The calculation leaves out thermal and zero-point expansion."]}, "run_times": {"this_property": ["r²SCAN+rVV10 single point with electric field gradients (72 atoms, 90 k-points): 42 s on 16 vCPUs (Intel Xeon).", "r²SCAN+rVV10 single point (72 atoms, 90 k-points): 30 s on 16 vCPUs (AMD EPYC).", "Together these used 19 vCPU-minutes."]}}